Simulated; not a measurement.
{"series": "Guests on Ta's site in SrBi2Ta2O9 (Cmc2_1)", "what_changes": "the guest", "about": "These values are gathered from the members' own records, and the series may have further members that aren't given here. A pair of members is compared in the methods that have both. The methods disagree on it if two put it in opposite orders, each by more than any stated margin, and it's otherwise too close to tell if one is within that margin. Signs are counted likewise. A percentage is null where the mean size is within the margin. Agreement between methods doesn't show that they're right.", "quantities": [{"quantity": "formation energy from the elements at 0 K, with the Fermi level in mid-gap, in eV", "methods_and_checks": ["The guest comes from its element at 0 K, and any atom that it replaces returns to its own, so no compound limits their chemical potentials. The Fermi level is in the middle of HSE06's gap, and each method has its own lowest charge there. The elements have r²SCAN's structures and magnetic orders in each method, but for weak moments and moves worth under 0.05 eV, and any change that r²SCAN found in a larger supercell is added in each. Unless it's noted otherwise, the r²SCAN and rev-vdW-DF2 values are VASP's, shifted by our DFT code's difference from it on single points in r²SCAN. The HSE06 value comes from the same code and supercells as its levels, with no dispersion forces. The rev-vdW-DF2 value comes from single points in VASP on r²SCAN's structures and spins, at each charge within 0.5 eV of the lowest in r²SCAN. HSE06's and rev-vdW-DF2's formation energies haven't been checked against measurements."], "members": [{"member": "B", "note": "HSE06's value rests on elemental Ta, and a hybrid is poorly suited to a metal with partly filled d bands.", "r²SCAN": 5.95, "HSE06": 5.78, "rev-vdW-DF2": 5.51}, {"member": "C", "note": "HSE06's value rests on elemental Ta, and a hybrid is poorly suited to a metal with partly filled d bands.", "r²SCAN": 8.32, "HSE06": 7.95, "rev-vdW-DF2": 7.79}, {"member": "Na", "note": "HSE06's value rests on elemental Ta, and a hybrid is poorly suited to a metal with partly filled d bands.", "r²SCAN": 9.41, "HSE06": 9.48, "rev-vdW-DF2": 8.99}, {"member": "Al", "note": "HSE06's value rests on elemental Ta, and a hybrid is poorly suited to a metal with partly filled d bands.", "r²SCAN": 3.14, "HSE06": 3.22, "rev-vdW-DF2": 2.79}, {"member": "Sc", "note": "HSE06's value rests on elemental Sc and Ta, and a hybrid is poorly suited to a metal with partly filled d bands.", "r²SCAN": 1.49, "HSE06": 1.37, "rev-vdW-DF2": 1.31}, {"member": "Fe", "note": "The charge in mid-gap is −2 in r²SCAN, −2 in HSE06, −1 in rev-vdW-DF2. HSE06's value rests on elemental Fe and Ta, and a hybrid is poorly suited to a magnetic metal. It has no larger supercell.", "r²SCAN": 7.11, "HSE06": 6.48, "rev-vdW-DF2": 7.28}, {"member": "Cu", "note": "The charge in mid-gap is −2 in r²SCAN, −3 in HSE06, −2 in rev-vdW-DF2. HSE06's value rests on elemental Ta, and a hybrid is poorly suited to a metal with partly filled d bands. It has no larger supercell.", "r²SCAN": 10.34, "HSE06": 10.16, "rev-vdW-DF2": 10.1}, {"member": "Zn", "note": "HSE06's value rests on elemental Ta, and a hybrid is poorly suited to a metal with partly filled d bands. In DD-RSH-CAM a state came from a start with a further trapped hole, which r²SCAN wasn't given.", "r²SCAN": 8.3, "HSE06": 8.26, "rev-vdW-DF2": 7.98}, {"member": "Ga", "note": "HSE06's value rests on elemental Ta, and a hybrid is poorly suited to a metal with partly filled d bands.", "r²SCAN": 6.13, "HSE06": 6.14, "rev-vdW-DF2": 5.86}, {"member": "Ge", "note": "HSE06's value rests on elemental Ta, and a hybrid is poorly suited to a metal with partly filled d bands.", "r²SCAN": 6.02, "HSE06": 5.97, "rev-vdW-DF2": 5.68}, {"member": "As", "r²SCAN": 7.0, "rev-vdW-DF2": 6.6}, {"member": "Mo", "note": "HSE06's value rests on elemental Mo and Ta, and a hybrid is poorly suited to a metal with partly filled d bands.", "r²SCAN": 2.99, "HSE06": 3.26, "rev-vdW-DF2": 2.7}, {"member": "Cd", "note": "HSE06's value rests on elemental Ta, and a hybrid is poorly suited to a metal with partly filled d bands.", "r²SCAN": 9.39, "HSE06": 9.48, "rev-vdW-DF2": 9.11}, {"member": "In", "note": "HSE06's value rests on elemental Ta, and a hybrid is poorly suited to a metal with partly filled d bands.", "r²SCAN": 6.79, "HSE06": 6.96, "rev-vdW-DF2": 6.74}, {"member": "Sn", "note": "HSE06's value rests on elemental Ta, and a hybrid is poorly suited to a metal with partly filled d bands.", "r²SCAN": 5.67, "HSE06": 5.76, "rev-vdW-DF2": 5.52}, {"member": "Ba", "note": "HSE06's value rests on elemental Ta, and a hybrid is poorly suited to a metal with partly filled d bands.", "r²SCAN": 7.53, "HSE06": 7.55, "rev-vdW-DF2": 6.95}, {"member": "Ce", "note": "HSE06's value rests on elemental Ce and Ta, and a hybrid is poorly suited to a metal with partly filled d bands.", "r²SCAN": 1.46, "HSE06": 0.92, "rev-vdW-DF2": 1.4}, {"member": "Gd", "note": "HSE06's value rests on elemental Ta, and a hybrid is poorly suited to a metal with partly filled d bands. The shift of VASP's values is 0.39 eV upwards. The 4f electrons of Gd are held in the core, in the metal too, which may move all these values alike by some tenths of an eV. Its 4f electrons are held in the core.", "r²SCAN": 2.56, "HSE06": 2.57, "rev-vdW-DF2": 2.46}, {"member": "Er", "note": "HSE06's value rests on elemental Ta, and a hybrid is poorly suited to a metal with partly filled d bands. The shift of VASP's values is 0.48 eV upwards. The 4f electrons of Er are held in the core, in the metal too, which may move all these values alike by some tenths of an eV. Its 4f electrons are held in the core.", "r²SCAN": 2.05, "HSE06": 2.1, "rev-vdW-DF2": 2.0}, {"member": "Ir", "note": "HSE06's value rests on elemental Ir and Ta, and a hybrid is poorly suited to a metal with partly filled d bands. It has no larger supercell. It was also given starting structures that our other runs suggested, which other members may have lacked.", "r²SCAN": 8.69, "HSE06": 8.72, "rev-vdW-DF2": 8.36}, {"member": "Pt", "note": "HSE06's value rests on elemental Pt and Ta, and a hybrid is poorly suited to a metal with partly filled d bands. It has no larger supercell.", "r²SCAN": 9.51, "HSE06": 9.41, "rev-vdW-DF2": 9.07}], "agreement": {"margin": 0.1, "all methods": {"on_each_member's_sign": {"agree": 21, "disagree": 0}, "on_each_pair's_order": {"agree": 199, "disagree": 3, "too_close_to_tell": 8}}, "rev-vdW-DF2 against r²SCAN": {"on_each_member's_sign": {"agree": 21, "disagree": 0}, "on_each_pair's_order": {"agree": 200, "disagree": 2, "too_close_to_tell": 8}, "mean_difference": -0.269, "mean_absolute_difference_as_percent_of_the_mean_size": 4.6, "mean_absolute_difference_in_changes_between_members_as_percent_of_their_mean_size": 6.3}, "HSE06 against r²SCAN": {"on_each_member's_sign": {"agree": 20, "disagree": 0}, "on_each_pair's_order": {"agree": 181, "disagree": 1, "too_close_to_tell": 8}, "mean_difference": -0.0655, "mean_absolute_difference_as_percent_of_the_mean_size": 2.5, "mean_absolute_difference_in_changes_between_members_as_percent_of_their_mean_size": 7.1}}}, {"quantity": "its charge with the Fermi level in mid-gap", "methods_and_checks": ["Each member is one guest atom in a supercell at one k-point, corrected for the cell's size, and usually by a larger cell in r²SCAN, which in narrow gaps has four. With VASP its structures were searched for in PBEsol and relaxed in r²SCAN, with rVV10 where that is named. The hybrids HSE06 and DD-RSH-CAM, in our DFT code, start mainly from those and from each other's, and r²SCAN's levels are set against HSE06's band edges, so the three aren't independent. Spin–orbit coupling is left out. Where an element has several sites, members may be on different ones. A value that isn't settled is left out, and the members' own records have further doubts. On 104 measured levels r²SCAN was 14% of the gap off on average, which passed our mark. It missed on 3d metals on a site and in Ge. On 105 measured levels HSE06 was 13% of the gap off on average, which passed our mark. It missed on 3d metals on a site, on interstitials and in Ge. On 98 measured levels DD-RSH-CAM was 16% of the gap off on average, which passed our mark. It missed on 3d metals on a site, on interstitials, in Ge, on single acceptors, on interstitial hydrogen and on 3d metals. The tests of the method as it's run here weren't blind: the calculation, and our rules for which values count, were refined after results on those cases had been seen, though nothing was fitted to them. In earlier blind tests against measurement, all three passed our mark on hydrogen and missed it on single donors, and r²SCAN passed it on 3d metals and missed it on single acceptors. In the tallies, a charge of 0 or two equal charges count as too close to tell."], "members": [{"member": "B", "r²SCAN": -2.0, "HSE06": -2.0}, {"member": "C", "r²SCAN": -1.0, "HSE06": -1.0, "DD-RSH-CAM": -1.0}, {"member": "Na", "r²SCAN": -4.0, "HSE06": -4.0}, {"member": "Al", "r²SCAN": -2.0, "HSE06": -2.0}, {"member": "Sc", "r²SCAN": -2.0, "HSE06": -2.0, "DD-RSH-CAM": -2.0}, {"member": "Fe", "note": "It has no larger supercell.", "r²SCAN": -2.0, "HSE06": -2.0}, {"member": "Cu", "note": "It has no larger supercell.", "r²SCAN": -2.0, "HSE06": -3.0}, {"member": "Zn", "note": "In DD-RSH-CAM a state came from a start with a further trapped hole, which r²SCAN wasn't given.", "r²SCAN": -3.0, "HSE06": -3.0}, {"member": "Ga", "r²SCAN": -2.0, "HSE06": -2.0, "DD-RSH-CAM": -2.0}, {"member": "Ge", "r²SCAN": -1.0, "HSE06": -1.0}, {"member": "As", "r²SCAN": 0.0}, {"member": "Mo", "r²SCAN": 1.0, "HSE06": 1.0, "DD-RSH-CAM": 1.0}, {"member": "Cd", "r²SCAN": -3.0, "HSE06": -3.0}, {"member": "In", "r²SCAN": -2.0, "HSE06": -2.0}, {"member": "Sn", "r²SCAN": -1.0, "HSE06": -1.0, "DD-RSH-CAM": -1.0}, {"member": "Ba", "r²SCAN": -3.0, "HSE06": -3.0, "DD-RSH-CAM": -1.0}, {"member": "Ce", "r²SCAN": -1.0, "HSE06": -1.0, "DD-RSH-CAM": -1.0}, {"member": "Gd", "note": "Its 4f electrons are held in the core.", "r²SCAN": -2.0, "HSE06": -2.0}, {"member": "Er", "note": "Its 4f electrons are held in the core.", "r²SCAN": -2.0, "HSE06": -2.0, "DD-RSH-CAM": -2.0}, {"member": "Ir", "note": "It has no larger supercell. It was also given starting structures that our other runs suggested, which other members may have lacked.", "r²SCAN": 0.0, "HSE06": 0.0}, {"member": "Pt", "note": "It has no larger supercell.", "r²SCAN": -1.0, "HSE06": -1.0}], "agreement": {"all methods": {"on_each_member's_sign": {"agree": 19, "disagree": 0, "too_close_to_tell": 1}, "on_each_pair's_order": {"agree": 132, "disagree": 3, "too_close_to_tell": 55}}, "HSE06 against r²SCAN": {"on_each_member's_sign": {"agree": 19, "disagree": 0, "too_close_to_tell": 1}, "on_each_pair's_order": {"agree": 138, "disagree": 0, "too_close_to_tell": 52}, "mean_difference": -0.05, "mean_absolute_difference_as_percent_of_the_mean_size": 2.7, "mean_absolute_difference_in_changes_between_members_as_percent_of_their_mean_size": 8.3}, "DD-RSH-CAM against r²SCAN": {"on_each_member's_sign": {"agree": 8, "disagree": 0}, "on_each_pair's_order": {"agree": 16, "disagree": 3, "too_close_to_tell": 9}, "mean_difference": 0.25, "mean_absolute_difference_as_percent_of_the_mean_size": 15.4, "mean_absolute_difference_in_changes_between_members_as_percent_of_their_mean_size": 37.8}}}, {"quantity": "the distance from the guest to its nearest atom at that charge, in Å", "methods_and_checks": ["It is VASP's, in the first supercell, after a search in PBEsol, and wasn't checked against measurement. Each functional relaxes from the last one's structure, and stops once it's predicted to gain under 8 meV more (16 in r²SCAN, after its first step), so distances may be a few hundredths of an Å off its own minimum, or still the last one's."], "members": [{"member": "B", "r²SCAN": 1.36}, {"member": "C", "r²SCAN": 1.26}, {"member": "Na", "r²SCAN": 2.14}, {"member": "Al", "r²SCAN": 1.89}, {"member": "Sc", "r²SCAN": 2.02}, {"member": "Fe", "note": "It has no larger supercell.", "r²SCAN": 1.89}, {"member": "Cu", "note": "It has no larger supercell.", "r²SCAN": 1.98}, {"member": "Zn", "note": "In DD-RSH-CAM a state came from a start with a further trapped hole, which r²SCAN wasn't given.", "r²SCAN": 1.98}, {"member": "Ga", "r²SCAN": 1.93}, {"member": "Ge", "r²SCAN": 1.86}, {"member": "As", "r²SCAN": 1.78}, {"member": "Mo", "r²SCAN": 1.78}, {"member": "Cd", "r²SCAN": 2.16}, {"member": "In", "r²SCAN": 2.07}, {"member": "Sn", "r²SCAN": 2.01}, {"member": "Ba", "r²SCAN": 2.4}, {"member": "Ce", "r²SCAN": 2.11}, {"member": "Gd", "note": "Its 4f electrons are held in the core.", "r²SCAN": 2.16}, {"member": "Er", "note": "Its 4f electrons are held in the core.", "r²SCAN": 2.12}, {"member": "Ir", "note": "It has no larger supercell. It was also given starting structures that our other runs suggested, which other members may have lacked.", "r²SCAN": 1.86}, {"member": "Pt", "note": "It has no larger supercell.", "r²SCAN": 1.99}]}, {"quantity": "the donor level, at which it stops being positive, in eV below the conduction-band bottom", "methods_and_checks": ["Each member is one guest atom in a supercell at one k-point, corrected for the cell's size, and usually by a larger cell in r²SCAN, which in narrow gaps has four. With VASP its structures were searched for in PBEsol and relaxed in r²SCAN, with rVV10 where that is named. The hybrids HSE06 and DD-RSH-CAM, in our DFT code, start mainly from those and from each other's, and r²SCAN's levels are set against HSE06's band edges, so the three aren't independent. Spin–orbit coupling is left out. Where an element has several sites, members may be on different ones. A value that isn't settled is left out, and the members' own records have further doubts. On 104 measured levels r²SCAN was 14% of the gap off on average, which passed our mark. It missed on 3d metals on a site and in Ge. On 105 measured levels HSE06 was 13% of the gap off on average, which passed our mark. It missed on 3d metals on a site, on interstitials and in Ge. On 98 measured levels DD-RSH-CAM was 16% of the gap off on average, which passed our mark. It missed on 3d metals on a site, on interstitials, in Ge, on single acceptors, on interstitial hydrogen and on 3d metals. The tests of the method as it's run here weren't blind: the calculation, and our rules for which values count, were refined after results on those cases had been seen, though nothing was fitted to them. In earlier blind tests against measurement, all three passed our mark on hydrogen and missed it on single donors, and r²SCAN passed it on 3d metals and missed it on single acceptors. A level in the gap is never negative, so the tally of signs says nothing here."], "members": [{"member": "C", "note": "It is (+3/−1) in r²SCAN and HSE06. It is (+2/−1) in DD-RSH-CAM.", "r²SCAN": 2.63, "HSE06": 2.56, "DD-RSH-CAM": 2.78}, {"member": "Na", "note": "It is (+3/−1) in r²SCAN. It is (+1/−1) in HSE06. It isn't settled in DD-RSH-CAM.", "r²SCAN": 2.83, "HSE06": 2.75}, {"member": "Al", "note": "None is counted, though there may be one, in r²SCAN. It isn't settled in HSE06 and DD-RSH-CAM."}, {"member": "Cr", "note": "It isn't settled in DD-RSH-CAM.", "r²SCAN": 2.55, "HSE06": 3.11}, {"member": "Fe", "note": "It is (+2/−1) in HSE06. None is counted, though there may be one, in r²SCAN. It isn't settled in DD-RSH-CAM. It has no larger supercell.", "HSE06": 2.8}, {"member": "Cu", "note": "It is (+1/−2) in r²SCAN. It isn't settled in DD-RSH-CAM. It has no larger supercell.", "r²SCAN": 2.64, "HSE06": 2.88}, {"member": "Zn", "note": "It is (+2/0) in HSE06 and DD-RSH-CAM. In DD-RSH-CAM a state came from a start with a further trapped hole, which r²SCAN wasn't given.", "r²SCAN": 2.86, "HSE06": 2.93, "DD-RSH-CAM": 3.2}, {"member": "Ga", "note": "It is (+1/−2) in DD-RSH-CAM. It isn't settled in r²SCAN."}, {"member": "Ge", "note": "It is (+3/−1) in r²SCAN. It is (+2/−1) in HSE06. It isn't settled in DD-RSH-CAM.", "r²SCAN": 2.83}, {"member": "As", "note": "It rests on a trapped carrier's orbital in r²SCAN. It isn't settled in HSE06 and DD-RSH-CAM.", "r²SCAN": 2.99}, {"member": "Mo", "r²SCAN": 1.11, "HSE06": 1.31, "DD-RSH-CAM": 1.79}, {"member": "Cd", "note": "It isn't settled in DD-RSH-CAM.", "r²SCAN": 2.97, "HSE06": 3.23}, {"member": "In", "note": "None is counted, though there may be one, in HSE06. It isn't settled in r²SCAN and DD-RSH-CAM."}, {"member": "Ba", "note": "It is (+1/−1) in each method.", "r²SCAN": 2.68, "HSE06": 2.56, "DD-RSH-CAM": 2.79}, {"member": "Ce", "note": "It is (+1/−1) in each method.", "HSE06": 2.65}, {"member": "Gd", "note": "None is counted, though there may be one, in r²SCAN and HSE06. It isn't settled in DD-RSH-CAM. Its 4f electrons are held in the core."}, {"member": "Er", "note": "None is counted, though there may be one, in each method. Its 4f electrons are held in the core."}, {"member": "Ir", "note": "It isn't settled in DD-RSH-CAM. It has no larger supercell. It was also given starting structures that our other runs suggested, which other members may have lacked.", "r²SCAN": 2.34, "HSE06": 2.58}, {"member": "Pt", "note": "It isn't settled in DD-RSH-CAM. It has no larger supercell.", "r²SCAN": 2.73, "HSE06": 3.06}]}, {"quantity": "the acceptor level, at which it turns negative, in eV above the valence-band top", "methods_and_checks": ["Each member is one guest atom in a supercell at one k-point, corrected for the cell's size, and usually by a larger cell in r²SCAN, which in narrow gaps has four. With VASP its structures were searched for in PBEsol and relaxed in r²SCAN, with rVV10 where that is named. The hybrids HSE06 and DD-RSH-CAM, in our DFT code, start mainly from those and from each other's, and r²SCAN's levels are set against HSE06's band edges, so the three aren't independent. Spin–orbit coupling is left out. Where an element has several sites, members may be on different ones. A value that isn't settled is left out, and the members' own records have further doubts. On 104 measured levels r²SCAN was 14% of the gap off on average, which passed our mark. It missed on 3d metals on a site and in Ge. On 105 measured levels HSE06 was 13% of the gap off on average, which passed our mark. It missed on 3d metals on a site, on interstitials and in Ge. On 98 measured levels DD-RSH-CAM was 16% of the gap off on average, which passed our mark. It missed on 3d metals on a site, on interstitials, in Ge, on single acceptors, on interstitial hydrogen and on 3d metals. The tests of the method as it's run here weren't blind: the calculation, and our rules for which values count, were refined after results on those cases had been seen, though nothing was fitted to them. In earlier blind tests against measurement, all three passed our mark on hydrogen and missed it on single donors, and r²SCAN passed it on 3d metals and missed it on single acceptors. A level in the gap is never negative, so the tally of signs says nothing here."], "members": [{"member": "C", "note": "It is (+3/−1) in r²SCAN and HSE06. It is (+2/−1) in DD-RSH-CAM.", "r²SCAN": 1.14, "HSE06": 1.19, "DD-RSH-CAM": 1.66}, {"member": "Na", "note": "It is (+3/−1) in r²SCAN. It is (+1/−1) in HSE06. It isn't settled in DD-RSH-CAM.", "r²SCAN": 0.94, "HSE06": 1.01}, {"member": "Al", "note": "It is (0/−2) in r²SCAN. It isn't settled in HSE06 and DD-RSH-CAM.", "r²SCAN": 1.11}, {"member": "Cr", "note": "It isn't settled in DD-RSH-CAM.", "r²SCAN": 1.79, "HSE06": 1.34}, {"member": "Fe", "note": "It is (+2/−1) in HSE06. It isn't settled in DD-RSH-CAM. It has no larger supercell.", "r²SCAN": 1.33, "HSE06": 0.96}, {"member": "Cu", "note": "It is (+1/−2) in r²SCAN. It is (0/−2) in HSE06. It isn't settled in DD-RSH-CAM. It has no larger supercell.", "r²SCAN": 1.12, "HSE06": 1.33}, {"member": "Ga", "note": "It is (0/−2) in HSE06. It is (+1/−2) in DD-RSH-CAM. It isn't settled in r²SCAN.", "HSE06": 1.05}, {"member": "Ge", "note": "It is (+3/−1) in r²SCAN. It is (+2/−1) in HSE06. It isn't settled in DD-RSH-CAM.", "r²SCAN": 0.93, "HSE06": 1.03}, {"member": "As", "note": "It is (0/−2) in r²SCAN. It isn't settled in HSE06 and DD-RSH-CAM.", "r²SCAN": 3.13}, {"member": "Mo", "r²SCAN": 3.51, "HSE06": 3.41, "DD-RSH-CAM": 3.37}, {"member": "Cd", "note": "It is (0/−3) in r²SCAN and HSE06. It isn't settled in DD-RSH-CAM.", "r²SCAN": 1.21, "HSE06": 1.3}, {"member": "In", "note": "It is (0/−2) in HSE06. It isn't settled in r²SCAN and DD-RSH-CAM.", "HSE06": 0.84}, {"member": "Ba", "note": "It is (+1/−1) in each method.", "r²SCAN": 1.08, "HSE06": 1.2, "DD-RSH-CAM": 1.64}, {"member": "Ce", "note": "It is (+1/−1) in each method.", "r²SCAN": 1.05, "HSE06": 1.11, "DD-RSH-CAM": 1.55}, {"member": "Gd", "note": "It is (0/−2) in r²SCAN and HSE06. It isn't settled in DD-RSH-CAM. Its 4f electrons are held in the core.", "r²SCAN": 1.13, "HSE06": 1.23}, {"member": "Er", "note": "It is (0/−2) in each method. Its 4f electrons are held in the core.", "r²SCAN": 1.04, "HSE06": 1.14, "DD-RSH-CAM": 1.6}, {"member": "Ir", "note": "It isn't settled in DD-RSH-CAM. It has no larger supercell. It was also given starting structures that our other runs suggested, which other members may have lacked.", "r²SCAN": 2.13, "HSE06": 1.99}, {"member": "Pt", "note": "It isn't settled in DD-RSH-CAM. It has no larger supercell.", "r²SCAN": 1.22, "HSE06": 0.99}]}]}